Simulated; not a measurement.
{"formula": "Ca3(BO3)2", "space_group": "R-3c", "property": "point defect", "of": {"defect": "F on O's site"}, "method": {"name": "r²SCAN supercell at one k-point, searched from several starting structures in PBEsol, corrected for its size, and set against HSE06's band edges", "program": "VASP 6.6.1, with our DFT code for the band edges and the permittivity, and pydefect 0.10.1 for the correction"}, "notes": ["Charges from +1 to −3 were calculated, in a supercell of 88 atoms whose images lie 10.7 Å apart. There, at one mean-value k-point, away from Γ, VASP relaxed 18 defect structures with PBEsol, and then, with r²SCAN, the best at each charge that the defect held. A relaxation stops, often at its first step in the second functional, once it is predicted to gain under 4 meV more in the first or 8 meV in the second, and that gain is counted. One that runs out of steps may have up to 50 meV left. The size correction (after Kumagai and Oba) uses a static permittivity of 9.1 to 12.4 by axis.", "The remaining notes are on the crystal's structure and ground state.", "The gap in r²SCAN is typically 20 to 30% too narrow, by our tests."], "caution": "Some of these results are doubtful; see the notes after them.", "values": {"host_band_gap_eV": 6.75, "stable_charges": [1, -1], "further_charges_may_be_stable": true, "transition_levels": [{"charges": "+1/-1", "above_valence_band_eV": 4.48, "below_conduction_band_eV": 2.27}], "formation_energy_with_fermi_level_at_valence_band_top_eV": {"+1": -2.43, "0": 2.51, "-1": 6.54}, "formation_energy_with_fermi_level_in_mid_gap_eV": 0.95, "growth_for_these_energies": {"favours_the_defect": "most", "chemical_potentials_from_elements_at_0_K_eV": {"F": -5.1, "O": -4.46}, "in_equilibrium_with": ["solid CaB₆ from the Materials Project", "solid B₆O from the Materials Project", "solid CaF₂ from the Materials Project"]}, "capture_of_a_carrier": {"charge_before": -1, "captures": "hole", "zero_phonon_line_eV": 4.03, "relaxation_energy_eV": 1.86, "mean_phonon_energy_meV": 95, "huang_rhys_factor": 19.6, "classical_barrier_to_nonradiative_capture_eV": 0.63, "emission_peak_if_radiative_eV": 2.17, "emission_width_at_300_K_eV": 1.01}}, "structure": {"cell": {"a": 8.624, "c": 11.773}, "sites": [["Ca", "18e", 0.3586, 0, 0.25], ["B", "12c", 0, 0, 0.1174], ["O", "36f", 0.0129, 0.1663, 0.385]], "relaxed_in": "r²SCAN", "starting_structure": "a measured one from the Crystallography Open Database"}, "ground_state": {"method": "r²SCAN", "program": "our DFT code", "energy_above_hull_meV_per_atom": 0, "magnetic_order": "none"}, "notes_on_the_results": {"notes": ["Aligned by the mean electrostatic potential, HSE06's valence-band top lies 0.81 eV below r²SCAN's, and its conduction-band bottom 0.28 eV above r²SCAN's, whose gap is 5.66 eV with the supercell's settings. Unless it is said below, a deep level stays put while those edges move, so its depth changes by that edge's shift.", "The level (+1/−1) takes more than one electron at once (negative U), and there the charge 0 lies 0.45 eV higher.", "At a charge of +1, it has 1 B at 1.48 Å, where O had 1 B at 1.38 Å. At a charge of −1, it has 4 Ca at 2.28 to 2.44 Å, 1 B at 2.54 Å and 1 O at 2.56 Å, where O had 1 B at 1.38 Å and 3 Ca at 2.34 to 2.43 Å, and lies 0.6 Å off the site, and one B atom has moved 0.9 Å off its site. At a charge of −3, it has 4 Ca at 2.26 to 2.49 Å, 1 B at 2.44 Å and 1 O at 2.54 Å, where O had 1 B at 1.38 Å and 3 Ca at 2.34 to 2.43 Å, and lies 0.5 Å off the site, and one B atom has moved 0.9 Å away from the defect's site.", "At a charge of −1 the defect can capture a hole from the valence-band top, which frees 4.03 eV. The atoms then move, by 2.1 amu^½ Å in mass-weighted distance, and give 1.86 eV to phonons, so the emission peaks at 2.17 eV. Of that relaxation, 0.39 eV is the correction for the cell's size, mostly for the ions' polarisation beyond it. The motion and its forces are only those within the cell. By the forces that set off that motion, the phonons' mean energy is 95 meV, and so the Huang–Rhys factor is 20. That makes the band 0.99 eV wide at half its height in the cold, and 1.01 eV at 300 K. The two states' parabolas cross 0.63 eV up, which is the classical barrier to capture without light. Any error in HSE06's gap passes into these energies. This capture is at the level (0/−1), 4.03 eV above the valence-band top and 2.73 eV below the conduction-band bottom. That isn't among the levels above, since the state at a charge of 0 misses being stable by 0.45 eV where it comes nearest. In that state, with one unpaired electron and 47% of the atoms' spin on one B, it has 4 Ca at 2.29 to 2.44 Å, 1 B at 2.35 Å and 1 O at 2.58 Å, where O had 1 B at 1.38 Å and 3 Ca at 2.34 to 2.43 Å, and lies 0.5 Å off the site. Stiff modes rule the phonons' mean energy, so the Huang–Rhys factor is a lower bound. The hole is taken from its band's edge, though by this method it first traps itself in this crystal, by 0.70 eV, which would lower the zero-phonon line by as much. In our tests in GaN, this method's emission peaks were 0.15 to 0.9 eV too low.", "At a charge of −3, but for the move of the conduction-band bottom to HSE06's, electrons are bound hardly more deeply than in the perfect crystal, if at all, and may lie on the host. So that charge isn't counted. Whether a charge more negative than −1 is stable isn't known, since that turns on an energy that this method can't give.", "These numbers aren't settled, and are only for information. With the Fermi level at the valence-band top, the formation energy came out at 13.10 eV at a charge of −2 and 18.86 eV at −3. Counted from the valence-band top, the runs put the level (−1/−3) at 6.16 eV.", "F₂ and O₂ are taken as no richer than at 1000 K and 1 bar, and all else is at 0 K. With the Fermi level less than 2.43 eV above the valence-band top, or less than 0.22 eV below the conduction-band bottom, its energy is below zero, so it would form until it had pushed the Fermi level back.", "Only the nearest neighbours are listed, so longer bonds may be left out. HSE06 often makes so wide a gap too narrow, by a few tenths of an eV or, in the widest, by over 2 eV, so levels may lie further from one edge or both than is given, and one just inside the true gap may be missed. The edges' error also passes into the formation energies of charged states, and of those with a shallow or localised carrier.", "The remaining notes are on the crystal's structure and ground state.", "Learned potentials relaxed some other structures of this formula and put them higher, and DFT didn't calculate them, so one may still be lower."], "on_the_method": {"known_error": "Twenty donors' levels were 0.15 eV from measured ones on average, but the seven deeper than 0.1 eV were 0.4 off and the worst 1.4; formation energies were 0.5 eV off for Schottky and Frenkel pairs, nearly all in halides, and a like calculation of neutral oxygen vacancies was 0.8 eV off."}}, "run_times": {"this_property": ["Our DFT code, r²SCAN single point (22 atoms, 50 k-points): 4 s on 4 vCPUs (AMD EPYC 9R45).", "Our DFT code, HSE06 single point with band energies (22 atoms, 3×3×3 k-mesh, bands at 1 k-point): 49 s on 16 vCPUs (AMD EPYC).", "Our DFT code, r²SCAN single point with band energies (22 atoms, 108 k-points, bands at 4 k-points): 10 s on 4 vCPUs (AMD EPYC).", "Our DFT code, r²SCAN DFPT Γ-point phonons, permittivity and Born charges with their ground state (22 atoms, 50 k-points, further k-points of its own for the field's response): 35 s on 16 vCPUs (AMD EPYC).", "pydefect, finite-size charge corrections, 20 runs: 2 to 4 s each on 4 vCPUs, summing to 48 s.", "Its runs, timed or not, include those on the perfect crystal, and any on an element, but not those behind its hull of competing phases."]}}